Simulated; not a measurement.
{"formula": "Ba2Mg3H10", "space_group": "C2/m", "property": "dielectric response", "method": {"name": "r²SCAN perturbation theory, at 0 K", "program": "dft", "known_error": "In our tests against measurements, in r²SCAN, electronic permittivities of main-group and closed-shell compounds were typically 4% too high (65 crystals), and static ones under 20 were 4% off (85, mostly measured at room temperature)."}, "notes": ["The indices and the reflectance, at normal incidence, hold well below the gap and above the vibrations, and the polarisability is by Clausius and Mossotti's relation. A single permittivity is a mean over directions, and the single index and the reflectance follow from the mean electronic permittivity. The principal indices are listed lowest first, and the birefringence is their spread.", "Tensors have x along a and y in the plane of a and b, and a Born tensor is that of the atom at its site's listed position, with a row for each direction of the field. An element's sites are numbered in the structure's order.", "The listed frequencies are harmonic, at Γ and transverse, with each degenerate set given once. Stability away from Γ wasn't calculated.", "The remaining notes are on the crystal's structure and ground state.", "The gap in r²SCAN is typically 20 to 30% too narrow, by our tests."], "values": {"static_permittivity": 13.5, "electronic_permittivity": 4.07, "ionic_permittivity": 9.39, "refractive_index": 2.02, "principal_refractive_indices": [2.006, 2.021, 2.029], "birefringence": 0.023, "reflectance_below_the_gap": 0.114, "electronic_polarisability_Å3_per_formula_unit": 23.0, "static_permittivity_tensor": [[12.9, 0, -0.1], [0, 14.8, 0], [-0.1, 0, 12.7]], "electronic_permittivity_tensor": [[4.08, 0, -0.02], [0, 4.12, 0], [-0.02, 0, 4.03]], "born_charges_e": [{"site": "Ba1", "mean": 2.35, "tensor": [[2.28, 0, -0.03], [0, 2.52, 0], [-0.07, 0, 2.24]]}, {"site": "Ba2", "mean": 2.41, "tensor": [[2.42, 0, -0.05], [0, 2.39, 0], [-0.04, 0, 2.43]]}, {"site": "Mg1", "mean": 1.79, "tensor": [[1.92, 0, -0.02], [0, 1.9, 0], [-0.03, 0, 1.54]]}, {"site": "Mg2", "mean": 1.75, "tensor": [[1.68, 0, 0.01], [0, 1.86, 0], [0.04, 0, 1.72]]}, {"site": "Mg3", "mean": 1.88, "tensor": [[1.89, 0, 0.1], [0, 1.71, 0], [0.13, 0, 2.04]]}, {"site": "H1", "mean": -1.08, "tensor": [[-1.06, 0.04, -0.01], [0.04, -1.15, -0.04], [-0.03, -0.01, -1.02]]}, {"site": "H2", "mean": -1.0, "tensor": [[-1.09, 0, -0.1], [0, -1.05, 0], [-0.15, 0, -0.87]]}, {"site": "H3", "mean": -0.99, "tensor": [[-1.08, 0, 0.03], [0, -0.98, 0], [0.04, 0, -0.92]]}, {"site": "H4", "mean": -1.05, "tensor": [[-0.93, 0, 0.02], [0, -1.13, 0], [0.04, 0, -1.09]]}, {"site": "H5", "mean": -1.05, "tensor": [[-0.88, 0, -0.02], [0, -1.12, 0], [-0.03, 0, -1.15]]}, {"site": "H6", "mean": -0.98, "tensor": [[-0.79, 0, 0], [0, -0.97, 0], [0, 0, -1.18]]}, {"site": "H7", "mean": -0.99, "tensor": [[-1.12, -0.04, -0.01], [-0.02, -0.96, -0.01], [-0.02, 0.01, -0.89]]}, {"site": "H8", "mean": -1.03, "tensor": [[-1.07, 0.03, 0.05], [0.06, -1.03, -0.01], [0.06, -0.05, -0.98]]}], "infrared_active_frequencies_cm-1": [77, 80, 91, 129, 136, 140, 183, 195, 200, 231, 240, 249, 390, 457, 489, 569, 579, 603, 628, 662, 680, 707, 715, 764, 772, 803, 836, 838, 855, 866, 892, 944, 966, 976, 1036, 1070, 1074, 1143, 1149, 1167, 1177, 1224, 1321, 1359, 1394], "permittivity_that_each_adds": [0.01, 0.02, 0.38, 0.4, 0.36, 0.07, 0.62, 0.94, 0.12, 0.01, 0.08, 0.06, 0.0, 0.6, 0.39, 0.66, 0.94, 1.15, 1.18, 0.04, 0.05, 0.02, 0.36, 0.01, 0.06, 0.36, 0.0, 0.04, 0.08, 0.02, 0.03, 0.01, 0.0, 0.04, 0.02, 0.03, 0.01, 0.04, 0.02, 0.07, 0.04, 0.06, 0.0, 0.01, 0.02], "other_optical_frequencies_cm-1": [74, 75, 77, 87, 97, 112, 179, 202, 218, 228, 238, 247, 273, 285, 385, 524, 552, 592, 636, 660, 663, 697, 725, 752, 774, 787, 790, 874, 927, 942, 965, 990, 1063, 1102, 1141, 1146, 1173, 1191, 1286, 1313, 1370, 1418], "highest_polar_longitudinal_frequency_cm-1": 1412}, "structure": {"cell": {"a": 17.936, "b": 5.835, "c": 7.836, "beta": 111.92}, "sites": [["Ba", "4i", 0.1149, 0, 0.7238], ["Ba", "4i", 0.215, 0, 0.3064], ["Mg", "4g", 0, 0.2457, 0], ["Mg", "4i", 0.3266, 0, 0.988], ["Mg", "4i", 0.4268, 0, 0.5547], ["H", "4e", 0.25, 0.25, 0], ["H", "4h", 0, 0.2811, 0.5], ["H", "4i", 0.0226, 0, 0.1804], ["H", "4i", 0.2671, 0, 0.7265], ["H", "4i", 0.3651, 0, 0.2552], ["H", "4i", 0.4771, 0, 0.8231], ["H", "8j", 0.1097, 0.2405, 0.0177], ["H", "8j", 0.1502, 0.2639, 0.4847]], "relaxed_in": "r²SCAN", "starting_structure": "a calculated one from the Materials Project"}, "ground_state": {"method": "r²SCAN", "program": "dft", "energy_above_hull_meV_per_atom": 0, "magnetic_order": "none"}, "notes_on_the_results": {"notes": ["Of the 9.39 that the ions add to the mean permittivity, 1.18 comes from the vibration at 628 cm⁻¹ (kinetic energy 95% H), 1.15 from that at 603 cm⁻¹ (96% H) and 0.94 from that at 195 cm⁻¹ (79% Mg and 14% H). The lowest vibration that adds 0.1 or more is at 91 cm⁻¹ (85% Ba and 13% Mg), and adds 0.38. The polar vibrations' mean frequency, weighted by what each adds and taken over inverse squares, is 243 cm⁻¹.", "The lowest optical vibration's kinetic energy is 97% Ba, and the highest one's 99% H.", "The structure's symmetry forbids piezoelectricity."]}, "run_times": {"this_property": ["r²SCAN DFPT Γ-point phonons, permittivity and Born charges with their ground state (30 atoms, 24 k-points, further k-points of its own for the field's response): 46 s on 16 vCPUs (AMD EPYC)."]}}